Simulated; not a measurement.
{"material": "Ta3Al2C", "space_group": "P4_132 (213)", "method": "Plane-wave PAW DFT in our DFT code, on a perfect, fully ordered crystal, which may really be disordered, or stable only at another pressure or temperature. The main method, r²SCAN, relaxed it at 0 K within its space group, and searched its primitive cell for a lower electronic or magnetic state. Its Fermi surface is in r²SCAN, PBEsol, LAK (the meta-GGA of Lebeda, Aschebrock and Kümmel), HSE06 and r²SCAN with spin–orbit coupling, all from that structure and any moments, with no further search. Spin–orbit coupling is left out unless it's named. The interpolated bands were cut into sheets at a row of energies, for a thermal mean at 295 K, and Chambers's formula was summed over the electrons' semiclassical orbits on them, without magnetic breakdown. Except in any section on phonons, the scattering isn't calculated. Every state is assumed to have either the same mean free path λ or the same relaxation time, whose size then cancels from the weak-field Hall coefficient. In r²SCAN with spin–orbit coupling the sheets are the program's coarser ones, since the run with the usual ones failed. The Hall tensors for assumed scattering in r²SCAN with spin–orbit coupling, at 295 K, and any bands' parts of them, come instead from further runs, in which our own code summed the weak-field limit of Chambers's formula over the sheets' triangles, with no orbits. Those sheets were cut at the usual accuracy, though in r²SCAN with spin–orbit coupling without the program's optional refinement.", "definitions": "The Hall tensor R is that of E = (R B) × J, and is negative for electrons. Its mean is a third of its trace. The Hall density is 1/|eR|, from that mean, and counts the carriers only for a single round pocket. ρλ is the resistivity times an equal path, and its mean is that of the mean conductivity. The Hall mobility is the size of the mean R over the mean resistivity, so in an anisotropic metal it mixes directions. It's left out where the anisotropy is extreme, or puts it above the mobility for every choice of axes. The ballistic conductance is per area of the named plane. x lies along a, y in the plane of a and b, and z at right angles to both.", "tests": "Our tests, as shares of a Hall tensor's largest component (or of 0.5e-10 m³/C, if that is more), for assumed scattering: in the main method, finer meshes and sheets moved about 4,000 metals' tensors at 0 K by a median 0.3%, about one in 100 by over 10%, and the worst by 56%. Our own sum over the triangles stands in for the orbits where the usual sheets failed, where ρλ differs over tenfold between directions, or where the tensors at 0 and 295 K lie very far apart. In PBEsol, VASP with BoltzTraP2 repeated 131 cells of up to 8 atoms within a median 2.5% for equal paths and 5% for equal times, though a tenth were over about 20% off, and the worst 73%. The finer settings moved the mean transverse magnetoresistance at 100 T nm by a median 0.3% of itself and up to 20%, where it's over 0.001%. HSE06's k-mesh is twice as coarse as the others', and neither it nor the phonons' meshes were tested.", "lab_check": "Our Hall coefficients missed their lab check, which was fixed beforehand for equal paths. In 15 nonmagnetic compounds at room temperature, two of them silicides and none an aluminide, the main method's differed from the measured ones by a median 59%, with one sign wrong, and 5 of 14 elements' signs were wrong too. For equal times the compounds' differed by 57%, with no sign wrong. With the phonons' own scattering they differed by 39%, with no sign wrong, in the 14 that gave a value. Most of the measurements are of films or were read off figures, and three doubtful ones were left out. Other studies of three of our worst misses, which we looked for only afterwards, differ from those used by up to tenfold and lie nearer to ours, so these figures may overstate our errors up to twofold.", "series": ["Crystals in P4_132 with 8 Al, 4 C and 12 X in the primitive cell: Hall coefficients"], "doubts": ["Some of these results are doubtful; see the notes after them."], "with_the_phonons'_scattering": "Its phonons weren't calculated, so its stability is unchecked too.", "Hall_coefficient_at_295_K_for_assumed_scattering_1e-10_m3_C": {"r²SCAN": {"equal_mean_free_paths": -14.3, "equal_relaxation_times": -7.38}, "PBEsol": {"equal_mean_free_paths": -14.8, "equal_relaxation_times": -8.33}, "LAK": {"equal_mean_free_paths": -13.6, "equal_relaxation_times": -5.8}, "HSE06": {"equal_mean_free_paths": -16.6, "equal_relaxation_times": -8.68}, "r²SCAN with spin–orbit coupling": {"equal_mean_free_paths": -15.9, "equal_relaxation_times": -6.57}}, "its_mean_for_equal_paths": {"sign": "All 5 methods with a value have it negative, though they share that assumption.", "range_across_methods_1e-10_m3_C": 3.0, "as_percent_of_their_mean_size": 20.0}, "from_that_mean": {"r²SCAN": {"sign": "as of electrons", "Hall_density_1e22_per_cm3": 0.437, "Hall_density_per_atom": 0.064, "Hall_mobility_for_each_nm_of_path_cm2_V_s": 4.22}, "PBEsol": {"sign": "as of electrons", "Hall_density_1e22_per_cm3": 0.422, "Hall_density_per_atom": 0.0619, "Hall_mobility_for_each_nm_of_path_cm2_V_s": 4.11}, "LAK": {"sign": "as of electrons", "Hall_density_1e22_per_cm3": 0.461, "Hall_density_per_atom": 0.0675, "Hall_mobility_for_each_nm_of_path_cm2_V_s": 4.08}, "HSE06": {"sign": "as of electrons", "Hall_density_1e22_per_cm3": 0.376, "Hall_density_per_atom": 0.055, "Hall_mobility_for_each_nm_of_path_cm2_V_s": 4.7}, "r²SCAN with spin–orbit coupling": {"sign": "as of electrons", "Hall_density_1e22_per_cm3": 0.392, "Hall_density_per_atom": 0.0574, "Hall_mobility_for_each_nm_of_path_cm2_V_s": 4.18}}, "by_band_in_r²SCAN_for_equal_paths": {"about": "The bands near the Fermi level, upwards in energy, but for those with next to no part. Two that a screw axis sticks together on a face of the zone count as one.", "bands": [{"percent_of_the_conductivity": 39.9, "part_of_the_mean_Hall_coefficient_1e-10_m3_C": 14.5}, {"percent_of_the_conductivity": 59.9, "part_of_the_mean_Hall_coefficient_1e-10_m3_C": -28.4}, {"percent_of_the_conductivity": 0.2, "part_of_the_mean_Hall_coefficient_1e-10_m3_C": -0.339}]}, "magnetoresistance": {"about": "The rise of the resistivity in a field, in % and to no finer than 0.001, for equal paths. It depends only on the field times the path. A mean is over fields and currents along x, y and z. These values have no lab check.", "transverse_mean": {"r²SCAN": {"100 T nm": 4.5, "1000 T nm": 150.0}, "PBEsol": {"100 T nm": 4.8, "1000 T nm": 160.0}, "LAK": {"100 T nm": 4.3, "1000 T nm": 150.0}, "HSE06": {"100 T nm": 4.4, "1000 T nm": 160.0}, "r²SCAN with spin–orbit coupling": {"100 T nm": 4.8, "1000 T nm": 150.0}}, "longitudinal_mean": {"r²SCAN": {"100 T nm": 1.7, "1000 T nm": 23.0}, "PBEsol": {"100 T nm": 1.9, "1000 T nm": 25.0}, "LAK": {"100 T nm": 1.6, "1000 T nm": 22.0}, "HSE06": {"100 T nm": 1.7, "1000 T nm": 23.0}, "r²SCAN with spin–orbit coupling": {"100 T nm": 1.7, "1000 T nm": 21.0}}}, "Fermi_surface": {"r²SCAN": {"rho_lambda_1e-16_ohm_m2": 33.9, "mean_speed_1e5_m_s": 3.35, "ballistic_conductance_1e15_S_m2": {"(001)": 0.227, "(110)": 0.218, "(111)": 0.218}}, "PBEsol": {"rho_lambda_1e-16_ohm_m2": 36.0, "mean_speed_1e5_m_s": 3.11, "ballistic_conductance_1e15_S_m2": {"(001)": 0.214, "(110)": 0.205, "(111)": 0.206}}, "LAK": {"rho_lambda_1e-16_ohm_m2": 33.2, "mean_speed_1e5_m_s": 3.45, "ballistic_conductance_1e15_S_m2": {"(001)": 0.232, "(110)": 0.222, "(111)": 0.222}}, "HSE06": {"rho_lambda_1e-16_ohm_m2": 35.3, "mean_speed_1e5_m_s": 3.93, "ballistic_conductance_1e15_S_m2": {"(001)": 0.219, "(110)": 0.208, "(111)": 0.208}}, "r²SCAN with spin–orbit coupling": {"rho_lambda_1e-16_ohm_m2": 38.1, "mean_speed_1e5_m_s": 2.95, "ballistic_conductance_1e15_S_m2": {"(001)": 0.203, "(110)": 0.193, "(111)": 0.195}}}, "at_0_K": {"Hall_coefficient_1e-10_m3_C": {"r²SCAN": {"equal_mean_free_paths": -18.0, "equal_relaxation_times": -11.2}}, "largest_change_of_a_component_with_finer_meshes_and_sheets_in_r²SCAN": {"equal_mean_free_paths": {"1e-10_m3_C": 0.042, "percent_of_the_largest_component": 0.2}, "equal_relaxation_times": {"1e-10_m3_C": 0.007, "percent_of_the_largest_component": 0.1}}}, "copper_calculated_likewise": {"Hall_coefficient_at_295_K_1e-10_m3_C": {"with_the_phonons'_scattering": {"r²SCAN": -0.399, "PBEsol": -0.389, "RPBE": -0.477}, "equal_mean_free_paths": {"r²SCAN": -0.357, "PBEsol": -0.358, "LAK": -0.35, "HSE06": -0.375}, "equal_relaxation_times": {"r²SCAN": -0.452, "PBEsol": -0.453, "LAK": -0.444, "HSE06": -0.472}}, "transverse_magnetoresistance_at_100_T_nm_percent": {"r²SCAN": 0.027, "PBEsol": 0.027, "LAK": 0.027, "HSE06": 0.028}}, "structure_in_r²SCAN": {"conventional_cell": {"lengths_A": [7.0581, 7.0581, 7.0581], "angles_deg": [90.0, 90.0, 90.0]}, "primitive_vectors_A": [[7.0581, 0.0, 0.0], [0.0, 7.0581, 0.0], [0.0, 0.0, 7.0581]], "fractional_sites": [["Ta", 0.125, 0.205, 0.455], ["Ta", 0.375, 0.795, 0.955], ["Ta", 0.875, 0.705, 0.045], ["Ta", 0.625, 0.295, 0.545], ["Ta", 0.455, 0.125, 0.205], ["Ta", 0.955, 0.375, 0.795], ["Ta", 0.045, 0.875, 0.705], ["Ta", 0.545, 0.625, 0.295], ["Ta", 0.205, 0.455, 0.125], ["Ta", 0.795, 0.955, 0.375], ["Ta", 0.705, 0.045, 0.875], ["Ta", 0.295, 0.545, 0.625], ["Al", 0.0705, 0.0705, 0.0705], ["Al", 0.4295, 0.9295, 0.5705], ["Al", 0.9295, 0.5705, 0.4295], ["Al", 0.5705, 0.4295, 0.9295], ["Al", 0.8205, 0.3205, 0.1795], ["Al", 0.6795, 0.6795, 0.6795], ["Al", 0.3205, 0.1795, 0.8205], ["Al", 0.1795, 0.8205, 0.3205], ["C", 0.375, 0.375, 0.375], ["C", 0.125, 0.625, 0.875], ["C", 0.625, 0.875, 0.125], ["C", 0.875, 0.125, 0.625]]}, "notes_on_the_results": {"doubts": ["In HSE06 the program warned of a possible lower state, with a gap or unpaired spins, though true metals can get that warning too. None was searched for."]}, "run_times": ["r²SCAN relaxation of the crystal, with a search for lower electronic states, in our DFT code (24 atoms): 250 s on 32 vCPUs (AMD EPYC 9755).", "r²SCAN Fermi sheets at 295 K, with their orbits in a magnetic field, in our DFT code (24 atoms): 164 s on 16 vCPUs (Intel Xeon).", "r²SCAN Fermi sheets at 0 K, with their orbits in a magnetic field, in our DFT code, 2 runs (24 atoms): 75 to 166 s each on 16 vCPUs (AMD EPYC 9755, Intel Xeon).", "PBEsol Fermi sheets at 295 K, with their orbits in a magnetic field, in our DFT code (24 atoms): 331 s on 16 vCPUs (Intel Xeon).", "LAK Fermi sheets at 295 K, with their orbits in a magnetic field, in our DFT code (24 atoms): 77 s on 16 vCPUs (AMD EPYC 9R45).", "HSE06 Fermi sheets at 295 K, with their orbits in a magnetic field, in our DFT code (24 atoms): 276 s on 16 vCPUs (AMD EPYC).", "r²SCAN with spin–orbit coupling Fermi sheets at 295 K, with their orbits in a magnetic field, in our DFT code, in which at least one calculation stopped for want of memory: 474 s on 16 vCPUs (AMD EPYC).", "r²SCAN with spin–orbit coupling Fermi sheets at 295 K, with their orbits in a magnetic field, in our DFT code (24 atoms): 287 s on 16 vCPUs (AMD EPYC 9755).", "r²SCAN with spin–orbit coupling Fermi sheets at 295 K, for the sum over their triangles, in our DFT code (24 atoms): 788 s on 16 vCPUs (Intel Xeon)."]}